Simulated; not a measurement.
{"formula": "AgTaWO6", "space_group": "R3", "property": "phonon spectrum", "method": {"name": "harmonic phonons by finite displacements in r²SCAN", "program": "The DFT code for the forces and phonopy 4.13 for the interpolation, with our own scripts for the force constants and sums", "known_error": "In our tests of r²SCAN on insulators without moments, the highest optical frequency at Γ, without any longitudinal shift, was typically 1.3% from the measured one (91 crystals) and the entropy at 298 K 1.2% (62), with nine in ten within about 6 and 4%, but one soft polar mode was 30% too low."}, "notes": ["The force constants are from frozen waves at 4 distinct wavevectors, on a superlattice that is at least 10 Å across.", "The LO–TO splitting is from Born charges and ε∞ found by perturbation theory with r²SCAN.", "The sums over the modes are given whether or not the crystal survives to each temperature, and leave out anharmonicity and thermal expansion.", "An instability between the calculated wavevectors could be missed, as could a weak one to a uniform strain.", "The Debye temperature is that of a Debye spectrum with the same mean frequency, and can lie far from the usual one, which rests on the sound waves.", "Wavevectors q are in the reciprocal axes of the conventional cell.", "The values leave out spin–orbit coupling.", "The remaining notes are on the crystal's structure and ground state.", "r²SCAN puts Cu's and Ag's filled d levels too high, so such a compound's gap is typically 0.8 to 1.5 eV too narrow, and can close.", "With spin–orbit coupling a gap in r²SCAN is usually too narrow, so it needn't be nearer the real one than the gap without."], "caution": "Some of these results are doubtful; see the notes after them.", "values": {"has_imaginary_modes": false, "highest_frequency_cm-1": 998, "optical_frequencies_at_gamma_cm-1": [63, 63, 83, 104, 104, 158, 193, 193, 210, 240, 240, 246, 274, 274, 289, 423, 433, 433, 574, 574, 631, 681, 681, 998], "frequencies_at_zone_boundary_cm-1": {"q = (0, 1/2, 1)": [55, 60, 66, 75, 80, 95, 117, 197, 203, 210, 233, 245, 268, 291, 304, 345, 348, 349, 355, 412, 445, 557, 566, 602, 701, 912, 964], "q = (1/2, 0, 1/2)": [68, 74, 81, 118, 137, 145, 150, 173, 180, 190, 211, 227, 241, 255, 261, 349, 357, 375, 381, 408, 428, 608, 646, 665, 675, 935, 944], "q = (0, 0, 3/2)": [74, 77, 77, 117, 117, 141, 141, 167, 188, 220, 220, 224, 234, 234, 242, 360, 360, 386, 386, 403, 427, 607, 607, 669, 669, 921, 958]}, "dispersion_cm-1": {"(ζ, 0, 0)": {"ζ = 0": [0, 0, 0, 63, 77, 83, 104, 105, 158, 193, 210, 229, 240, 246, 265, 274, 289, 400, 423, 433, 436, 574, 631, 668, 681, 863, 998], "ζ = 3/4*": [70, 72, 81, 93, 119, 136, 152, 159, 187, 194, 218, 233, 248, 277, 291, 308, 322, 378, 402, 413, 431, 586, 610, 662, 674, 913, 962], "ζ = 3/2": [55, 60, 66, 75, 80, 95, 117, 197, 203, 210, 233, 245, 268, 291, 304, 345, 348, 349, 355, 412, 445, 557, 566, 602, 701, 912, 964]}, "(ζ, ζ, 0)": {"ζ = 0": [0, 0, 0, 63, 77, 83, 104, 105, 158, 193, 210, 229, 240, 246, 265, 274, 289, 400, 423, 433, 436, 574, 631, 668, 681, 863, 998], "ζ = 1/3*": [68, 73, 80, 87, 111, 132, 160, 178, 190, 199, 219, 242, 273, 302, 310, 319, 329, 343, 374, 415, 436, 568, 618, 631, 686, 933, 948], "ζ = 1/2": [55, 60, 66, 75, 80, 95, 117, 197, 203, 210, 233, 245, 268, 291, 304, 345, 348, 349, 355, 412, 445, 557, 566, 602, 701, 912, 964]}, "(0, 0, ζ)": {"ζ = 0": [0, 0, 0, 63, 63, 83, 104, 104, 164, 193, 193, 239, 240, 240, 274, 274, 285, 393, 428, 433, 433, 574, 574, 681, 681, 860, 998], "ζ = 3/4*": [45, 48, 76, 95, 103, 111, 119, 120, 182, 214, 216, 225, 236, 238, 270, 299, 311, 398, 416, 422, 428, 579, 597, 668, 687, 883, 985], "ζ = 3/2": [74, 77, 77, 117, 117, 141, 141, 167, 188, 220, 220, 224, 234, 234, 242, 360, 360, 386, 386, 403, 427, 607, 607, 669, 669, 921, 958]}}, "density_of_states": {"bin_width_cm-1": 50, "percent_of_modes": [1, 15, 10, 9, 11, 10, 7, 6, 9, 0, 0, 5, 5, 5, 0, 0, 0, 1, 4, 3]}, "mean_frequency_cm-1": 339, "mean_frequency_by_element_cm-1": {"Ag": 90, "Ta": 175, "W": 193, "O": 432}, "debye_temperature_of_the_mean_frequency_K": 650, "widest_gap_cm-1": 158, "branch_groups": [{"branches": 21, "range_cm-1": [0, 445], "kinetic_energy_percent": {"O": 58, "Ag": 14, "Ta": 14, "W": 14}}, {"branches": 4, "range_cm-1": [556, 702], "kinetic_energy_percent": {"O": 97}}, {"branches": 1, "range_cm-1": [860, 935], "kinetic_energy_percent": {"O": 96}}, {"branches": 1, "range_cm-1": [944, 998], "kinetic_energy_percent": {"O": 99}}], "zero_point_energy_meV_per_atom": 63.0, "vibrational_free_energy_meV_per_atom": {"50 K": 63, "100 K": 60, "200 K": 49, "298 K": 29, "600 K": -69, "1000 K": -253}, "vibrational_entropy_J_per_K_mol_atoms": {"50 K": 2.1, "100 K": 6.8, "200 K": 15.8, "298 K": 22.9, "600 K": 38.0, "1000 K": 50.1}, "isochoric_heat_capacity_J_per_K_mol_atoms": {"50 K": 4.3, "100 K": 9.6, "200 K": 16.2, "298 K": 19.5, "600 K": 23.1, "1000 K": 24.2}, "isochoric_specific_heat_at_298_K_J_per_g_K": 0.308, "mean_on_site_force_constant_N_per_m": {"Ag": 60, "Ta": 466, "W": 612, "O": 230}, "rms_displacement_along_one_axis_at_298_K_Å": null, "rms_displacement_along_one_axis_at_0_K_Å": null, "rms_displacement_by_axis_at_298_K_Å": null}, "structure": {"cell": {"a": 5.444, "c": 13.562}, "sites": [["Ag", "3a", 0, 0, 0], ["Ta", "3a", 0, 0, 0.2574], ["W", "3a", 0, 0, 0.7561], ["O", "9b", 0.0035, 0.462, 0.4923], ["O", "9b", 0.1174, 0.777, 0.329]], "relaxed_in": "r²SCAN", "starting_structure": "a calculated one, made by putting other elements into a structure from the Materials Project or the Crystallography Open Database and relaxing it with the learned potential PET-OMat"}, "ground_state": {"method": "r²SCAN", "program": "dft", "energy_above_hull_meV_per_atom": 26, "magnetic_order": "none"}, "notes_on_the_results": {"notes": ["No mode is imaginary at the wavevectors that were calculated. Between them the interpolation dips to 15i cm⁻¹ in a few modes, which is probably its own error.", "The optical frequencies at Γ are without the shift of the longitudinal modes, which takes none above the highest.", "The zone's boundary is listed only where a wave doubles the cell. The softest mode there has 44% of its kinetic energy on Ta, 39% on W and 13% on O. O moves furthest.", "The displacements are unsettled and may be far off, and the sums at 50 to 200 K are less sure than the rest, since they rest on the longest waves, which the interpolation makes too soft.", "The dispersion's lines are in the reciprocal axes of the conventional cell, and run from Γ up to the wave that doubles the primitive cell. A point with * is interpolated, which is least sure for the lowest branches, and can make a real mode imaginary. At ζ = 0 the longitudinal modes have their shift for that direction. Here the interpolation may well make the lowest modes too soft."]}, "run_times": {"this_property": ["r²SCAN single point, 19 runs (9 atoms, 6×6×6 k-mesh): 14 to 26 s each on 4 vCPUs (AMD EPYC), summing to 7.2 min.", "r²SCAN single point, 63 runs (18 atoms, 108 k-points): 12 to 32 s each on 16 vCPUs (AMD EPYC), summing to 16 min.", "r²SCAN DFPT permittivity and Born charges with their ground state (9 atoms, 5×5×5 k-mesh, further k-points of its own for the field's response): 19 s on 16 vCPUs (AMD EPYC).", "phonopy, phonon spectrum and thermal properties from given force constants (9 atoms): 5 s on 4 vCPUs (AMD EPYC).", "phonopy, phonon density of states from given force constants (9 atoms): 3 s on 4 vCPUs (AMD EPYC).", "phonopy, phonon dispersion from given force constants (9 atoms): 2 s on 4 vCPUs (AMD EPYC).", "Together these used 4.9 vCPU-hours."]}}